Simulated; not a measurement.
{"formula": "La2Pd3AlSi4", "space_group": "P-4m2", "property": "surface energy and work function", "of": {"face": "(1 0 0)", "terminations": ["LaPd2Si2, with LaPdAlSi2 at 2.12 Å beneath it as cut", "LaPdAlSi2, with LaPd2Si2 at 2.12 Å beneath it as cut"]}, "method": {"name": "r²SCAN on a slab", "program": "dft", "known_error": "In our r²SCAN tests, work functions were 0.2 eV too low on average and up to 0.7 (37 faces of 16 crystals), and five elements' mean surface energies within 21% of measurement; compounds' are untested."}, "notes": ["The surface stress is rough: in our test on one face of a metal, it went from 0.8 to 1.9 N/m with the mesh and the thickness.", "The cut breaks 13.7 La–Si (3.22 to 3.28 Å), 11.4 La–Pd (3.25 to 3.40 Å), 6.9 Pd–Si (2.44 to 2.57 Å), 4.6 Pd–Al (2.99 Å), 2.3 Al–Si (2.57 Å) and 2.3 La–Al (3.40 Å) bonds per nm², for the two new faces together.", "The slab's two sides differ, so its energy and stress are their means, and any pair of numbers is in the order of the terminations.", "The slab is bare and stoichiometric. A learned potential (PET-OMat) chose its cut and starting positions, from which r²SCAN relaxed it, with its middle held. A reconstruction may have been missed, and no other thickness was tried."], "structure": {"cell": {"a": 4.23, "c": 10.333}, "sites": [["La", "2g", 0, 0.5, 0.2573], ["Pd", "1a", 0, 0, 0], ["Pd", "2g", 0, 0.5, 0.6186], ["Al", "1b", 0.5, 0.5, 0], ["Si", "1c", 0.5, 0.5, 0.5], ["Si", "1d", 0, 0, 0.5], ["Si", "2g", 0, 0.5, 0.859]], "relaxed_in": "r²SCAN", "starting_structure": "a calculated one from the Alexandria database", "slab": {"atoms": 30, "thickness_A": 12.7, "surface_cell": {"a": 4.23, "b": 10.33, "gamma": 90.0}}}, "values": {"mean_surface_energy_J_per_m2": 1.28, "work_function_eV": [3.92, 4.06], "mean_tensile_surface_stress_averaged_over_directions_N_per_m": 2.4, "outer_atoms_move_out_from_slab_middle_A": [{"La": -0.02, "Pd": {"least": -0.38, "greatest": 0.07}, "Si": 0.05}, {"La": 0.01, "Pd": 0.04, "Al": 0.01, "Si": {"least": -0.14, "greatest": 0.1}}]}, "ground_state": {"method": "r²SCAN", "program": "dft", "energy_above_hull_meV_per_atom": 36, "magnetic_order": "none"}, "run_times": {"this_property": ["The learned potential PET-OMat, first guess at the structure, which DFT may not use (10 atoms): 11 s on 4 vCPUs (AMD EPYC).", "The learned potential PET-OMat, screening and relaxations of candidate slabs, 3 runs (at most 112 atoms): from 28 s (1 face) to 3.3 min (13 faces) on 16 vCPUs, summing to 4.4 min.", "r²SCAN relaxation in a fixed cell, 4 runs (cell with vacuum): from 41 s (20 atoms, 81 k-points, 4 steps) to 2.0 min (40 atoms, 28 k-points, 8 steps) on 16 vCPUs, summing to 4.9 min.", "r²SCAN single point, 8 runs: from 10 s (10 atoms, 1,183 k-points) to 2.1 min (40 atoms, 50 k-points, cell with vacuum) on 16 vCPUs, summing to 7.2 min.", "Together these used 4.4 vCPU-hours.", "These runs were for 4 cuts of its faces together."]}}